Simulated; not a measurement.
{"material": "amorphous SiO₂/largely crystalline HfO₂ with an oxide layer of Rb, at 10.9×10¹⁴ cations/cm²", "family": "thinner and thicker dipole layers between amorphous silica and largely crystalline hafnia", "design": {"dopant": "Rb", "codopant": null, "share": 50, "cations": 12}, "added_cations_1e14_per_cm2": {"Rb": 10.88}, "method": "Learned potentials made this structure. NEP89 quenched the two films, and PET-MAD relaxed them, and then, with every mass set to 25 u, melted the middle of the stack at 5000 K, held it at 3200 K for 4.5 ps, cooled it to 1400 K in 9 ps and then to 100 K, and relaxed it. r²SCAN in our DFT code at 500 eV (PAW, Γ point, dipole correction) then relaxed it for up to 12 steps, towards 0.12 eV/Å. Atoms tagged 0 stayed where the potentials put them, and those tagged 2 moved as one body. The undoped stacks' and crystalline oxides' values were calculated beforehand in our DFT code, with the same PAW files. A threshold shift is the vacuum step of a blank, which is the same stack with a layer of HfO₂, less this stack's. The blank's layer has as many cations as this one. What HSE06 adds to the blank is taken from a blank with eight. No cell was tested for whether bonds still join the silica to the hafnia.", "check_against_measurements": {"summary": "At these doses this method failed its check, on La, Al and Y. With 4 cations their shifts from the blank were 0.165 V off (root mean square), where predicting no shift gives 0.166, and with 12 they were 0.37 V off, against 0.29. From the stack with no layer, which wasn't the check's zero, they were 0.05 and 0.20 V off. At both doses the three came out in the measured order, and differences between them were 0.04 and 0.31 V off, against 0.26 and 0.47 for predicting none. The measured values were interpolated or scaled from other doses. The other elements, and the gap, thickness and energy, are unchecked.", "properties": {}}, "limits": "There is no silicon channel, gate metal or fixed charge, and the layer was put at the interface by hand. The potentials have no explicit long-range electrostatics. PET-MAD's energies favour large dipoles more than r²SCAN's do, so it probably exaggerates differences between layers. The slab's free faces can set its gap. The melt's height is fixed by an assumed volume for each oxide, which the added thickness mostly repeats.", "zero_of_the_shifts": "The blank only adds HfO₂ to HfO₂, which should shift nothing, yet its vacuum step lies 0.41 ± 0.05 V from that of the stack with no layer, for an unknown cause. So the zero of these shifts is unsure by about that much, and those from the blank were mostly more negative than the measured ones.", "cells": 98, "threshold_shift_V": {"mean": -2.973, "standard_error": 0.124}, "added_thickness_angstrom": {"mean": 4.293, "standard_error": 0.032}, "slab_gap_r2SCAN_plus_HSE06_opening_eV": {"mean": 3.337, "standard_error": 0.097}, "energy_per_cation_from_crystalline_oxide_eV": {"mean": -1.456, "standard_error": 0.023}, "single_cells_shifts_V": [-4.15, -1.27, -2.0, -1.04, -2.72, -1.64, -3.83, -0.41, -2.14, -1.69, -1.42, -1.26, -3.28, -4.32, -4.38, -3.93, -3.29, -4.66, -4.81, -3.15, -3.02, -2.19, -3.24, -3.56, -2.95, -5.6, -2.71, -4.69, -2.98, -3.31, -1.43, -2.98, -4.93, -2.73, -1.75, -2.67, -2.31, -2.42, -3.64, -2.82, -1.02, -1.43, -1.18, -2.89, -2.56, -3.96, -2.31, -3.2, -3.14, -4.71, -3.59, -1.13, -2.93, -2.85, -4.81, -0.73, -2.18, -3.86, -3.04, -4.39, -4.75, -2.98, -4.07, -4.27, -2.8, -1.53, -5.08, -3.72, -4.46, -0.69, -4.25, -3.14, -3.25, -3.7, -3.42, -3.27, -3.46, -3.03, -2.4, -2.01, -2.57, -2.32, -1.38, -4.08, -3.11, -1.07, -4.57, -1.16, -4.19, -5.92, -2.7, -1.48, -3.46, -3.6, -1.7, -3.92, -0.89, -3.79], "report": "Means over 98 cells, each ± its standard error. Learned potentials melted, quenched and relaxed them, and r²SCAN relaxed their middles further.\nLeft out: 21 because an atom of the melt reached an outer face; 9 because the gap was under 0.2 eV.\nThreshold shift from the blank: −2.97 ± 0.12 V. Single cells scatter by 1.23 V, with quartiles of −3.85, −3.02 and −2.15 V.\nThat is a dipole of −0.73 ± 0.03 D for each added cation, counted positive where the hafnia's side is positive.\nFrom the stack with no layer, the shift would be −2.58 ± 0.13 V. At this dose that zero came nearer the measurements, on the three elements that were compared.\nFormal ionic charges on the same atoms, with no electronic screening, would give −4.37 ± 0.64 V from the blank.\nIn 4 of the cells, HSE06 at fixed atoms moves the shift by −0.03 ± 0.02 V. That isn't included.\nNo measured shift was compared for Rb.\nRb: effective coordination number 5.0, with Rb–O bonds of 2.86 Å. Of its oxygens, 56% also bind Si and 48% Hf. Its depths have a standard deviation of 2.7 Å.\nAgainst the stack with no layer, Si–O–Si bridges change by +0.7 ± 0.2 a cell, and oxygens on just one Si by −1.2 ± 0.3. Against the blank, whose HfO₂ itself opens about two bridges, they change by +3.0 ± 0.2 and −6.0 ± 0.4.\nCells with an O–O bond: 3.\nThickness added to the stack with no layer: +4.29 ± 0.03 Å. The melt was held 4.27 Å taller, by an assumed 39.2 Å³ for each added cation with its oxygen, so this thickness mostly repeats an input.\nGap of the whole slab: 3.34 ± 0.10 eV, against 5.09 in the blank. It is r²SCAN's mean of 2.39 eV, plus the 0.95 eV that HSE06 adds in 4 of the cells.\nIn r²SCAN the highest filled state lies 93% on O, with 31% in the two unmelted outer layers. In r²SCAN the lowest empty state lies 59% on O, 21% on Si, 16% on Rb, with 48% in the two unmelted outer layers. A state's shares are as our DFT code divides it among the atoms, and another division would give other shares.\nEnergy to take in a cation from Rb₂O (space group 225, relaxed in r²SCAN in VASP): −1.46 ± 0.02 eV. It includes what the fast quench leaves in the glass.\nThe blank's layer has as many cations as this one. What HSE06 adds to the blank is taken from a blank with eight. No cell was tested for whether bonds still join the silica to the hafnia.\nr²SCAN's root mean square force on the melted atoms was 0.47 eV/Å before it relaxed them. The largest force left in a cell has a median of 0.19 eV/Å, and is at most 1.71.", "run_times": ["melt and quench of 2 cells with the learned potential PET-MAD, 64 runs (162 atoms): 3,650 to 7,437 s each on 4 vCPUs (AMD EPYC).", "r²SCAN relaxation in our DFT code, 106 runs (162 atoms): 187 to 972 s each on 16 vCPUs (AMD EPYC, Intel Xeon).", "HSE06 single point in our DFT code, 4 runs (162 atoms): 448 to 1,031 s each on 16 vCPUs (AMD EPYC, Intel Xeon).", "r²SCAN relaxation in our DFT code (162 atoms): 435 s on 16 vCPUs (AMD EPYC)."]}